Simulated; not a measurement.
{"formula": "Cu2SnP", "space_group": "Pmmn", "property": "Mössbauer parameters", "of": {"nucleus": "119Sn"}, "method": {"name": "r²SCAN", "program": "dft", "known_error": "In our tests its isomer shifts missed 27 measured ones by 0.12 mm/s on average, and its splittings were typically a quarter off, and too large for tin(II)."}, "notes": ["The parameters are for atoms at rest. Velocities are for the γ ray of 23.87 keV. The splitting has the sign of eQVzz, for the excited level's tabulated quadrupole moment Q of −132 mb (Stone, IAEA, INDC(NDS)-0833, 2021).", "The isomer shift is against CaSnO₃ or SnO₂, from the density at the nucleus by a straight line that is fitted to the measured shifts of 27 sites. How well it ranks similar crystals hasn't been tested.", "Spin–orbit coupling is left out, which can move the gradients at and beside Sn. In our tests it moved some heavy elements' by next to nothing, and Bi's in Bi₂Se₃ by over half.", "The remaining notes are on the crystal's structure and ground state.", "r²SCAN puts grey tin, the reference for Sn, about 0.1 eV per atom too far below white tin, the metal (against the real difference in Mehl et al., arXiv:2010.07168). So a metal's formation energy can be about 0.1 eV too high for each Sn atom, as our fit to measured intermetallics also finds, with a wide scatter. That changes its energy above the hull only where elemental Sn is a competing phase."], "values": {"sites": {"Sn": {"isomer_shift_mm_per_s": 2.45, "quadrupole_splitting_mm_per_s": -0.57, "Vzz_1e21_V_per_m2": 6.42, "asymmetry": 0.67, "Vzz_axis": "along b"}}}, "structure": {"origin_choice": 2, "cell": {"a": 3.897, "b": 4.98, "c": 6.723}, "sites": [["Cu", "4e", 0.25, 0.0033, 0.2003], ["Sn", "2a", 0.25, 0.25, 0.5843], ["P", "2b", 0.25, 0.75, 0.8995]], "relaxed_in": "r²SCAN", "starting_structure": "a calculated one from the Alexandria database"}, "ground_state": {"method": "r²SCAN", "program": "dft", "energy_above_hull_meV_per_atom": 110, "magnetic_order": "none"}, "notes_on_the_results": {"notes": ["By Löwdin's projections, Sn's valence shell holds 1.66 s and 2.63 p electrons, of which the p orbital along the axis of Vzz holds 0.80 electrons, and the two across it 0.91 each on average. These counts move charge from anions to cations, so they compare only between sites with like neighbours, and to about 0.03 electron. In our tests an imbalance of under 0.2 electron followed the gradient poorly. In a few test crystals an s electron was worth about +3.6 mm/s of shift, and a p electron −0.4."]}, "run_times": {"this_property": ["r²SCAN single point with electric field gradients, 2 runs (8 atoms): 14 s (1,386 k-points) and 21 s (2,970 k-points) on 16 vCPUs (AMD EPYC).", "r²SCAN single point (8 atoms, 630 k-points): 23 s on 4 vCPUs (AMD EPYC).", "Together these used 11 vCPU-minutes."]}}